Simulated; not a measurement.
{"formula": "V6Cr5Ga", "space_group": "Immm", "property": "magnetic ground state among collinear orders", "method": {"name": "r²SCAN", "program": "dft", "known_error": "On metals of V to Ni other than oxides and halides in our tests, it told rightly whether a magnet has a net moment or is an antiferromagnet in 82 of 96, made strong magnets' net moments 14% too large on average, and gave moments to 13 of 22 that have no magnetic order. Its competing phases and elements may have used any of our builds. Put on one zero, their energies agreed within 0.13 meV per atom in nine of ten, but about one magnetic run in fifty ended in another state."}, "notes": ["The moments are spins alone, and a site's is that within a sphere whose radius is about 0.4 of its atom's shortest bond.", "A label such as V1 counts that element's sites, in the structure's order.", "Moments that are too large can reverse the polarisation's sign, as they do in iron.", "r²SCAN puts the magnetic metals Cr, Fe and Co too low in energy beside many of their compounds, so one that has been made can seem unstable, most of all where that element is among its competing phases.", "In our tests r²SCAN made most magnetic metals' net moments too large, a few by over half. A weak moment can be several times too large, and even a large one may not be real."], "structure": {"cell": {"a": 4.152, "b": 5.955, "c": 12.525}, "sites": [["V", "4g", 0, 0.234, 0], ["V", "8l", 0, 0.2556, 0.3299], ["Cr", "2b", 0, 0.5, 0.5], ["Cr", "4i", 0, 0, 0.1683], ["Cr", "4j", 0.5, 0, 0.3392], ["Ga", "2c", 0.5, 0.5, 0]], "relaxed_in": "r²SCAN", "starting_structure": "a calculated one from the Alexandria database"}, "values": {"magnetic_order": "ferrimagnetic", "kind_of_order_is_decided_in_this_method": true, "net_moment_μB_per_formula_unit": 0.54, "magnetisation_T": 0.041, "site_moments_μB": {"V1": -1.0, "V2": -1.1, "Cr1": 1.34, "Cr2": 1.6, "Cr3": 1.52}, "spin_polarisation_at_fermi_level_percent": -38}, "ground_state": {"method": "r²SCAN", "program": "dft", "energy_above_hull_meV_per_atom": 64}, "notes_on_the_results": {"notes": ["The polarisation is averaged over about 0.1 eV, and is negative since it favours the minority spin.", "Spins are opposed in all of the Cr1–V1 pairs at 2.50 Å and in all of the Cr2–V1 pairs at 2.53 Å.", "This is the lowest state found from 101 collinear starts. With the two compared states relaxed and with the full k-points, this state lies 21 meV per V or Cr atom below the state without moments."]}}